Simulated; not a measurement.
{"formula": "BaZnO2", "space_group": "P3_121", "property": "Bader charges", "method": {"name": "r²SCAN, with Bader's analysis of the density", "program": "our DFT code", "known_error": "In our tests on over 100 crystals, our DFT code's and VASP's mean charges of an element differed by 0.01 e in the median, and by about 0.3 e at most, in perchlorates, where our DFT code's match a calculation with all the electrons."}, "notes": ["A Bader charge is not an oxidation state: in a salt it's usually smaller, and in an alloy it also counts how the atoms share the space.", "Our own script averages the atoms' charges, and gives any maximum of the density on a bond between two like atoms of a non-metal or metalloid to those atoms.", "The remaining notes are on the crystal's structure and ground state.", "The gap in r²SCAN is typically 20 to 30% too narrow, by our tests."], "structure": {"cell": {"a": 5.881, "c": 6.729}, "sites": [["Ba", "3a", 0.346, 0, "1/3"], ["Zn", "3b", 0.4162, 0, "5/6"], ["O", "6c", 0.1272, 0.7036, 0.9593]], "relaxed_in": "r²SCAN", "starting_structure": "a measured one from the Crystallography Open Database"}, "values": {"mean_charges_e": {"Ba": 1.54, "Zn": 1.21, "O": -1.38}, "mean_basin_volumes_Å3": {"Ba": 24.7, "Zn": 11.3, "O": 15.6}}, "ground_state": {"method": "r²SCAN", "program": "our DFT code", "energy_above_hull_meV_per_atom": 0, "magnetic_order": "none"}, "run_times": {"this_property": ["Our DFT code, r²SCAN single point with Bader charges (12 atoms, 243 k-points): 11 s on 4 vCPUs (AMD EPYC)."]}}